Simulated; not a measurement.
{"formula": "ScHfZnAl", "space_group": "P4mm", "property": "electric field gradients and quadrupole couplings", "method": {"name": "r²SCAN", "program": "dft", "known_error": "In our tests on 74 crystals, none a known magnet or with a U, 83 quadrupole couplings lay typically 10% from the measured ones, but small ones can be far off, and in four salts with nearly degenerate d orbitals Fe's Mössbauer splittings were mostly 1.6 to 3 times too large."}, "notes": ["The gradients are for atoms at rest. Vzz is the tensor's principal value of largest size. A coupling is the size of eQVzz/h, for the isotope's tabulated quadrupole moment Q (Stone, IAEA, INDC(NDS)-0833, 2021).", "Spin–orbit coupling is left out, which can move the gradients at and beside Hf. In our tests it moved some heavy elements' by next to nothing, and Bi's in Bi₂Se₃ by over half.", "The gradients are those of the magnetic state, whose order, uneven filling of the orbitals or slight distortion can give a site a gradient or an asymmetry that the structure's symmetry forbids. Where it makes a site's atoms differ, the largest is given. An NQR line leaves out the hyperfine field of that order, which would split it."], "caution": "Some of these results are doubtful; see the notes after them.", "values": {"sites": {"Sc": {"Vzz_1e21_V_per_m2": -0.35, "asymmetry": 0.0, "isotope": "45Sc", "quadrupole_coupling_size_MHz": 1.88, "highest_NQR_line_MHz": 0.402}, "Hf": {"Vzz_1e21_V_per_m2": 6.58, "asymmetry": 0.0, "isotope": "177Hf", "quadrupole_coupling_size_MHz": 536, "highest_NQR_line_MHz": 115}, "Zn": {"Vzz_1e21_V_per_m2": 1.92, "asymmetry": 0.0, "isotope": "67Zn", "quadrupole_coupling_size_MHz": 5.66, "highest_NQR_line_MHz": 1.7}, "Al": {"Vzz_1e21_V_per_m2": -1.09, "asymmetry": 0.0, "Vzz_axis": "along c", "isotope": "27Al", "quadrupole_coupling_size_MHz": 3.85, "highest_NQR_line_MHz": 1.16}}}, "structure": {"cell": {"a": 3.257, "c": 6.927}, "sites": [["Sc", "1a", 0, 0, 0], ["Hf", "1a", 0, 0, 0.4832], ["Zn", "1b", 0.5, 0.5, 0.24], ["Al", "1b", 0.5, 0.5, 0.7385]], "relaxed_in": "r²SCAN", "starting_structure": "a calculated one from the Alexandria database"}, "ground_state": {"method": "r²SCAN", "program": "dft", "energy_above_hull_meV_per_atom": 74, "magnetic_order": "ferromagnetic", "kind_of_order_is_decided_in_this_method": false}, "notes_on_the_results": {"notes": ["By Löwdin's projections, Al's p orbital along the axis of Vzz holds 0.98 electrons, and the two across it 0.81 each on average. These counts move charge from anions to cations, so they compare only between sites with like neighbours, and to about 0.03 electron. In our tests an imbalance of under 0.2 electron followed the gradient poorly.", "At Sc, Hf and Zn, a coarser mesh of k-points may change the gradient by up to a quarter, or by 0.04 × 10²¹ V/m² where it is small.", "The remaining notes are on the crystal's structure and ground state.", "The magnetic order is undecided, since the lowest states are too close to rank with confidence. DFT often gives a metal weak moments that the real one lacks, so this one's may not be real."]}, "run_times": {"this_property": ["r²SCAN single point with electric field gradients, 2 runs (4 atoms, spin-polarised): 47 s (5,184 k-points) and 1.9 min (13,750 k-points) on 16 vCPUs (AMD EPYC).", "r²SCAN single point (4 atoms, 2,800 k-points, spin-polarised): 97 s on 4 vCPUs (AMD EPYC).", "Together these used 49 vCPU-minutes."]}}